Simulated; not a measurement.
{"formula": "BaAg2Te2Se6", "space_group": "P-1", "property": "Bader charges", "method": {"name": "r²SCAN+rVV10, with Bader's analysis of the density", "program": "our DFT code", "known_error": "In our tests on over 100 crystals, our DFT code's and VASP's mean charges of an element differed by 0.01 e in the median, and by about 0.3 e at most, in perchlorates, where our DFT code's match a calculation with all the electrons."}, "notes": ["Sites are numbered by element in the order of the structure's list, and are given only where an element's atoms differ by 0.05 e or more.", "A Bader charge is not an oxidation state: in a salt it's usually smaller, and in an alloy it also counts how the atoms share the space.", "Our own script averages the atoms' charges, and gives any maximum of the density on a bond between two like atoms of a non-metal or metalloid to those atoms.", "The values leave out spin–orbit coupling.", "The remaining notes are on the crystal's structure and ground state.", "r²SCAN+rVV10 puts Cu's and Ag's filled d levels too high, so such a compound's gap is typically 0.6 to 1.1 eV too narrow, and can close."], "structure": {"cell": {"a": 6.883, "b": 7.125, "c": 7.34, "alpha": 63.59, "beta": 79.54, "gamma": 68.34}, "sites": [["Ag", "2i", 0.4915, 0.867, 0.3003], ["Ba", "1a", 0, 0, 0], ["Te", "2i", 0.0334, 0.656, 0.6627], ["Se", "2i", 0.2503, 0.5563, 0.3737], ["Se", "2i", 0.2654, 0.921, 0.6145], ["Se", "2i", 0.2863, 0.2921, 0.9619]], "relaxed_in": "r²SCAN+rVV10", "starting_structure": "a calculated one from the Alexandria database"}, "values": {"mean_charges_e": {"Ag": 0.36, "Ba": 1.45, "Te": 0.8, "Se": -0.63}, "charges_of_unlike_sites_e": {"Se1": -0.56, "Se2": -0.62, "Se3": -0.7}, "mean_basin_volumes_Å3": {"Ag": 20.3, "Ba": 27.1, "Te": 24.2, "Se": 30.6}}, "ground_state": {"method": "r²SCAN+rVV10", "program": "our DFT code", "energy_above_hull_meV_per_atom": 73, "magnetic_order": "none"}, "run_times": {"this_property": ["Our DFT code, r²SCAN+rVV10 single point with Bader charges (11 atoms, 150 k-points): 21 s on 16 vCPUs (AMD EPYC)."]}}